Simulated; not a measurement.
{"formula": "YMnCoC2", "space_group": "I-4m2", "property": "magnetic moments under pressure", "method": {"name": "r²SCAN, from cells of slightly less and more volume with the shape and atoms relaxed, at 0 K", "program": "dft", "known_error": "In our tests of r²SCAN on three strongly magnetic metals, the net moment's fall with pressure was within 12% of the measured one in two of them, but three times too small in YFe₂, and in 29 crystals whose d ln m/d ln V was 1 or more, another meta-GGA found no magnetic order in half, and typically differed by a factor of two in the rest."}, "notes": ["The remaining notes are on the crystal's structure and ground state.", "r²SCAN puts the magnetic metals Cr, Fe and Co too low in energy beside many of their compounds, so one that has been made can seem unstable, most of all where that element is among its competing phases.", "r²SCAN can give a metal moments that are too large, or that the real one lacks, and can choose the wrong order."], "structure": {"cell": {"a": 3.431, "c": 9.714}, "sites": [["Y", "2a", 0, 0, 0], ["Mn", "2c", 0, 0.5, 0.25], ["Co", "2d", 0, 0.5, 0.75], ["C", "4e", 0, 0, 0.3426]], "relaxed_in": "r²SCAN", "starting_structure": "a guess, made by putting other elements into a known structure and scaling its cell"}, "values": {"log_moment_slope_with_log_volume": 4.39, "hydrostatic_bulk_modulus_GPa": 160}, "ground_state": {"method": "r²SCAN", "program": "dft", "energy_above_hull_meV_per_atom": 202, "magnetic_order": "antiferromagnetic"}, "notes_on_the_results": {"notes": ["With 2% less and more volume (steps of 0.02 in ln V), and the shape and atoms relaxed, in the same magnetic order, the pressure changes by +3.35 and −3.06 GPa, which is a bulk modulus of 160 GPa. Each 1% of volume changes a by 0.26% and c by 0.47%.", "The integral of the spin density's size, which is 0.38 μB per atom, changes by −8.66% when squeezed and by +8.89% when stretched, so d ln m/d ln V is 4.39."]}, "run_times": {"this_property": ["r²SCAN relaxation in a fixed cell, 7 runs (10 atoms, 768 k-points, spin-polarised, 3 steps): 27 to 35 s each on 16 vCPUs (AMD EPYC), summing to 3.5 min."]}}